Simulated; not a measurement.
{"formula": "Li2Pb3Br8", "space_group": "C2/m", "property": "effective masses", "method": {"name": "r²SCAN+rVV10 without spin–orbit coupling or phonons, as the bare bands' conductivity masses, averaged over each edge's carriers at 300 K", "program": "The DFT code and BoltzTraP2 26.3.1", "known_error": "Without spin–orbit coupling, masses in compounds of Tl, Pb, Bi, Po or At can be far off, and in our tests on two lead chalcogenides were about four times the measured ones or more."}, "notes": ["A carrier's mass is the harmonic mean over directions.", "The distance to the next band is the least at one k-point, among the states within 0.1 eV of the edge.", "Spin–orbit coupling on its heavy atoms can change the masses markedly.", "Coordinates of k are in the reciprocal axes of the conventional cell.", "The remaining notes are on the crystal's structure and ground state.", "Without spin–orbit coupling, the gap in r²SCAN+rVV10 of a halide of Tl or Pb is typically about 10% too narrow.", "With spin–orbit coupling a gap in r²SCAN+rVV10 is usually too narrow, so it needn't be nearer the real one than the gap without."], "structure": {"cell": {"a": 13.804, "b": 8.755, "c": 7.46, "beta": 111.16}, "sites": [["Li", "4i", 0.336, 0, 0.8851], ["Pb", "2a", 0, 0, 0], ["Pb", "4h", 0, 0.2645, 0.5], ["Br", "4i", 0.1323, 0, 0.7496], ["Br", "4i", 0.3656, 0, 0.2431], ["Br", "8j", 0.1297, 0.2516, 0.2511]], "relaxed_in": "r²SCAN+rVV10", "starting_structure": "a calculated one from the Alexandria database"}, "values": {"electron_mass_mₑ": 0.6, "electron_masses_by_direction_mₑ": {"along b": 0.38, "at 2° from c": 0.49, "at 2° from the normal to the bc plane": 3.0}, "electron_density_of_states_mass_mₑ": 0.76, "effective_density_of_conduction_states_at_300_K_per_cm3": 1.7e+19, "conduction_bottom_at": "zone-boundary point k = (1, 0, 0)", "distance_to_the_next_conduction_band_eV": 0.55, "hole_mass_mₑ": 1.3, "hole_masses_by_direction_mₑ": {"at 9° from [10−1]": 0.65, "along b": 2.5, "at 26° from [101]": 2.6}, "hole_density_of_states_mass_mₑ": 1.6, "effective_density_of_valence_states_at_300_K_per_cm3": 5.2e+19, "valence_top_at": "zone-boundary point k = (1, 0, 0)", "distance_to_the_next_valence_band_eV": 0.07}, "ground_state": {"method": "r²SCAN+rVV10", "program": "dft", "energy_above_hull_meV_per_atom": 52, "magnetic_order": "none"}, "run_times": {"this_property": ["r²SCAN+rVV10 single point with band energies, 6 runs (13 atoms, 24 k-points): from 6 s (bands at 19 k-points) to 29 s (bands at 320 k-points) on 16 vCPUs (Intel Xeon), summing to 87 s.", "BoltzTraP2, band interpolation and Boltzmann transport (13 atoms, 5 bands, 577 irreducible k-points): 18 s on 4 vCPUs (Intel Xeon).", "Together these used 24 vCPU-minutes."]}}